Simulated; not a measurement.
{"step": "H in the O vacancy → the vacancy + H on a nearby anion, in a cell of charge +1", "site": "a vacancy of O", "place": "0.5 Å into the amorphous Al₂O₃ from interface 2, the C face, (000-1), of 4H-SiC under Al₂O₃", "stack": "Al₂O₃ on 4H-SiC(0001)", "model": "The clean cell has 285 atoms and is 11.1 × 11.1 Å in the plane. It repeats 12 Å of 4H-SiC and 12 Å of amorphous Al₂O₃, with no vacuum. The cell is a periodic stack of 12 Å of 4H-SiC(0001), at its own r²SCAN lattice in the plane, and 12 Å of amorphous Al₂O₃, of about 3.1 g/cm³. The channel's two faces have 13 Si–O, 7 C–Al, 6 C–O, 2 C–H and 2 Si–H bonds. The film has just enough oxygen to close every shell. The learned potentials NEP89 and PET-MAD melted the film and cooled it over about 90 ps, with restraints that kept the faces' chosen bonds, the layers and a small dipole, and kept it from crystallising. It was chosen from several such quenches for a clean gap and a weak field in the channel, in r²SCAN. r²SCAN made and undid 12 defects in it, to let it settle, and relaxed its atoms and its period. A real interface has many local structures, and this is only one model. The disorder of so small a cell leaves a built-in field of about 0.9 V/nm in the film, in HSE06, which shifts its levels with depth.", "method": "Plane-wave PAW DFT in our DFT code, with waves that fade out about a cutoff of 510 eV and end at 561, the one k-point (¼, ¼, ¼) and 0.01 eV of Gaussian smearing. A model of springs sketched routes for this step, with its possible partners and the sides from which they meet. A learned potential followed those, and proposed 4 routes. The meta-GGA r²SCAN took a single point at each one's top, and relaxed the ends of each, with all atoms free in a fixed lattice. It ran a climbing-image nudged elastic band of five inner images on 1 of them. The screened hybrid HSE06 then relaxed that route's ends and band again. The values in the double range-separated hybrid HISS are single points on HSE06's structures. A charge's periodic images are removed by this study's own solution of Komsa and Pasquarello's model for layered dielectrics. A band edge is the bulk's in the same functional, lined up by the potential in its layer. Every functional's start, top and end were solved with a search for lower electronic states. This is one step at one site of one model, and another mechanism can be lower. The energies have no vibrations, tunnelling or temperature.", "known_errors": "Against 10 measured activation energies of H₂'s reaction with dangling bonds and of the H's loss, with zero-point terms, HSE06 was 0.35 eV off on average (16% of their size). That missed our marks, but beat predicting no change between like cases. The others' mean misses were: HISS 0.36 eV (17%), r²SCAN 0.39 eV (18%). At the Si and Ge of a channel, its barriers counted from H₂ in the gas were on average 0.33 eV too low (21%), and its energies to free an H atom 0.48 eV too high (18%). Some of the measured barriers count from H₂ dissolved in the oxide, which could move that first error by 0.1 eV (6%) either way. Those are all in Si, SiGe, SiC or SiO₂, and no other material's, passivant's or step's energy was checked. In 162 cases drawn at random, a wider search from another seed found a top over 0.1 eV lower in r²SCAN for 11, by up to 1.05 eV (65% of its barrier). In 124 cases, VASP's r²SCAN barrier on the same structures differed by 0.01 eV on average (0.9%).", "notes": ["In r²SCAN another route's start, with the reactants placed otherwise, lies 0.07 eV under this one's, so the barrier from there is that much higher.", "In r²SCAN another route's end, with the products placed otherwise, lies 0.55 eV under this one's, so the barrier from there is that much higher."], "conventions": "The reaction energy is the end's less the start's. Each is this route's own local minimum, with the reactants or the products side by side, and their lowest form can lie well under it. Atoms keep their numbers in the clean stack, but for added ones and the site's own H, which follow those, and z runs across the layers. Each near atom is given in one periodic image, so a bond may cross the cell's edge. An IAO charge is an atom's charge in our DFT code's intrinsic atomic orbitals. This thin cell's gap is wider than the bulk's, so it can hold a carrier on atoms that it would leave in a thick layer.", "bonds_in_HSE06": {"broken": ["C1–H286", "O173–Al249", "O227–Al255", "O239–Al251"], "formed": ["C1–Al251", "O173–H286", "Al231–O239"]}, "barrier_eV": {"HSE06": 2.35, "HISS": 2.67, "r²SCAN": 2.34}, "reverse_barrier_eV": {"HSE06": 0.51, "HISS": 0.66, "r²SCAN": 0.39}, "reaction_energy_eV": {"HSE06": 1.84, "HISS": 2.02, "r²SCAN": 1.96}, "agreement_of_the_functionals": {"spread_of_the_barrier": "0.33 eV, or 14% of HSE06's barrier", "all_give_the_reaction_energy_one_sign": true}, "paths": {"HSE06": {"distance_along_it_angstrom": [0.0, 0.65, 1.48, 2.12, 2.84, 3.52, 4.22], "uncorrected_energy_eV": [0.0, 0.19, 1.15, 1.71, 2.31, 1.84, 1.81], "lengths_angstrom": {"C1–Al251": [3.95, 3.86, 3.25, 2.79, 2.33, 2.22, 2.18], "C1–H286": [1.1, 1.1, 1.11, 1.13, 1.38, 2.01, 2.16], "O173–Al249": [1.94, 1.97, 2.02, 2.11, 2.27, 2.46, 2.53], "O173–H286": [2.81, 2.68, 2.45, 2.02, 1.32, 0.98, 0.97], "O227–Al255": [2.25, 2.28, 2.46, 2.6, 2.68, 2.85, 3.01], "Al231–O239": [3.11, 2.99, 2.68, 2.59, 2.58, 2.55, 2.19], "O239–Al251": [1.84, 1.96, 2.89, 3.32, 3.59, 3.73, 3.93], "Al251–H286": [2.86, 2.76, 2.19, 2.01, 2.08, 2.22, 2.27]}}, "r²SCAN": {"distance_along_it_angstrom": [0.0, 0.67, 1.37, 2.17, 2.84, 3.54, 4.24], "uncorrected_energy_eV": [0.0, 0.2, 1.02, 1.73, 2.31, 1.94, 1.92], "lengths_angstrom": {"C1–Al251": [3.95, 3.83, 3.33, 2.74, 2.34, 2.22, 2.19], "C1–H286": [1.1, 1.1, 1.11, 1.13, 1.41, 2.03, 2.14], "O173–Al249": [1.93, 1.96, 2.0, 2.1, 2.24, 2.43, 2.5], "O173–H286": [2.8, 2.65, 2.47, 1.96, 1.3, 0.98, 0.97], "O227–Al255": [2.19, 2.22, 2.35, 2.55, 2.63, 2.82, 2.97], "Al231–O239": [3.11, 3.0, 2.74, 2.63, 2.61, 2.58, 2.21], "O239–Al251": [1.85, 1.97, 2.76, 3.32, 3.55, 3.71, 3.9], "Al251–H286": [2.86, 2.73, 2.25, 2.01, 2.09, 2.22, 2.26]}}}, "hydrogen's_vibrations_in_r²SCAN": {"moving_atoms_with_all_others_held": ["H286"], "harmonic_modes_per_cm": {"start": [855, 871, 2892], "top": ["1177i", 1168, 1545], "end": [804, 1331, 3294]}, "zero_point_energy_to_add_eV": {"barrier": {"H": -0.118, "D": -0.083}, "reverse_barrier": {"H": -0.168, "D": -0.119}, "reaction_energy": {"H": 0.05, "D": 0.036}}}, "rates": {"about": "Estimates as (kT/h) exp(−barrier/kT), with any zero-point term above, and with no entropy or tunnelling. They are for atoms that already lie as at that end, so the supply of a reactant isn't in them. A barrier under 0.15 eV has none, nor has a path with no top between its ends, or an end that is held or that lies over a dip. The isotope ratio is from the harmonic partition functions of the modes above. An error of 0.1 eV is a factor of 18 at 125 °C, and of 6 at 400 °C.", "forward at 125 °C": {"log10_per_second": {"HSE06": -15.3, "HISS": -19.4, "r²SCAN": -15.2}, "spread_in_decades": 4.2, "rate_over_that_with_D_for_every_moving_H": 3.0}, "forward at 400 °C": {"log10_per_second": {"HSE06": -3.6, "HISS": -6.0, "r²SCAN": -3.5}, "spread_in_decades": 2.5, "rate_over_that_with_D_for_every_moving_H": 2.1}, "reverse at 125 °C": {"log10_per_second": {"HSE06": 8.6, "HISS": 6.7, "r²SCAN": 10.1}, "spread_in_decades": 3.4, "rate_over_that_with_D_for_every_moving_H": 4.4}, "reverse at 400 °C": {"log10_per_second": {"HSE06": 10.6, "HISS": 9.5, "r²SCAN": 11.5}, "spread_in_decades": 2.0, "rate_over_that_with_D_for_every_moving_H": 2.5}}, "electrons_in_HSE06": {"gap of 4H-SiC, eV": 3.13, "start": {"iao_charges": {"H286": 0.16, "C1": -0.96, "Al251": 1.37, "O173": -0.63}}, "top": {"iao_charges": {"H286": 0.28, "C1": -1.01, "Al251": 1.25, "O173": -0.55}}, "end": {"iao_charges": {"H286": 0.37, "C1": -1.04, "Al251": 1.19, "O173": -0.48}}}, "ends_in_HSE06": {"start": [{"atom": "H286", "bonds_angstrom": {"C1": 1.097}}, {"atom": "C1", "bonds_angstrom": {"H286": 1.097, "Si30": 1.874, "Si20": 1.875, "Si16": 1.875}, "bond_angles_degrees": [106.7, 107.6, 108.8, 109.1, 110.7, 113.6]}, {"atom": "Al251", "bonds_angstrom": {"O227": 1.764, "O229": 1.792, "O239": 1.844, "O174": 1.886}, "bond_angles_degrees": [90.3, 101.9, 103.4, 105.8, 113.8, 133.3]}, {"atom": "O173", "bonds_angstrom": {"C15": 1.475, "Al224": 1.896, "Al249": 1.941}, "bond_angles_degrees": [96.0, 125.7, 135.7]}], "end": [{"atom": "H286", "bonds_angstrom": {"O173": 0.97}}, {"atom": "C1", "bonds_angstrom": {"Si20": 1.913, "Si16": 1.935, "Si30": 1.939, "Al251": 2.177}, "bond_angles_degrees": [102.3, 104.1, 105.7, 112.0, 115.0, 116.3]}, {"atom": "Al251", "bonds_angstrom": {"O229": 1.818, "O227": 1.84, "O174": 1.859, "C1": 2.177}, "bond_angles_degrees": [96.4, 102.8, 105.5, 114.5, 115.8, 120.8]}, {"atom": "O173", "bonds_angstrom": {"H286": 0.97, "C15": 1.452, "Al224": 1.997}, "bond_angles_degrees": [95.5, 101.0, 153.3]}]}, "near_atoms_in_HSE06_angstrom": {"start": {"H286": [0.81, 1.1, -0.11], "O173": [-0.74, -1.22, -0.46], "C1": [0.83, 1.08, 0.98], "Si30": [-0.89, 0.57, 1.55], "C15": [-1.21, -1.2, 0.94], "Al251": [0.5, 0.91, -2.95], "O227": [0.16, -0.78, -2.6], "Al249": [0.97, -1.9, -1.07], "Si20": [2.06, -0.21, 1.55], "C4": [1.64, -1.91, 0.89], "Al224": [-1.57, -1.21, -2.17], "C9": [-2.15, 1.77, 0.82], "Si29": [0.02, -2.42, 1.68], "O229": [-0.92, 1.84, -2.36], "Al245": [-2.27, 1.62, -1.19], "O259": [-2.83, -0.05, -1.65], "Si16": [1.23, 2.82, 1.57], "O174": [1.96, 2.05, -2.55], "O171": [3.62, 0.58, -0.57], "O190": [-1.83, -3.0, -1.91], "Si27": [-3.0, -1.71, 1.49], "C8": [3.77, 0.36, 0.94], "H172": [-0.38, -4.09, 0.03], "C13": [0.0, 4.06, 0.93], "Al263": [3.49, 2.15, -1.48], "Al267": [-1.44, 2.32, -4.13], "Al255": [-0.18, -1.65, -4.65], "Al277": [1.52, 3.62, -3.43], "O239": [-0.11, 1.08, -4.68], "O184": [-0.03, 3.56, -4.22], "Al231": [-2.97, -0.1, -4.88]}, "top, those over 0.1 Å from the start": {"H286": [0.0, 0.0, 0.0], "O173": [-0.79, -1.02, -0.28], "C1": [0.73, 0.96, 0.67], "Si30": [-0.97, 0.6, 1.63], "C15": [-1.28, -1.18, 1.08], "Al251": [0.66, 1.08, -1.65], "O227": [0.26, -0.59, -2.23], "Al249": [1.09, -1.96, -1.12], "Al224": [-1.49, -1.1, -2.11], "O229": [-0.84, 1.89, -2.2], "Si16": [1.17, 2.75, 1.43], "O174": [2.05, 2.07, -2.32], "O190": [-1.71, -2.89, -1.78], "Al263": [3.67, 2.15, -1.45], "Al267": [-1.32, 2.17, -4.13], "Al255": [-0.17, -1.39, -4.75], "Al277": [1.62, 3.47, -3.43], "O239": [-0.46, 0.85, -5.05], "O184": [0.13, 3.31, -4.3], "Al231": [-2.86, -0.05, -4.87]}, "end, those over 0.1 Å from the start": {"H286": [-0.34, -0.54, -0.28], "O173": [-1.02, -1.22, -0.23], "C1": [0.75, 1.05, 0.71], "C15": [-1.34, -1.19, 1.19], "Al251": [0.65, 1.12, -1.47], "O227": [0.24, -0.6, -2.0], "Al249": [1.2, -2.01, -1.15], "Si20": [2.0, -0.19, 1.46], "O229": [-0.83, 1.91, -2.17], "Si16": [1.19, 2.77, 1.47], "O174": [2.04, 2.05, -2.27], "O190": [-1.72, -2.96, -1.86], "Si27": [-3.09, -1.71, 1.6], "Al263": [3.66, 2.15, -1.43], "Al255": [-0.13, -1.67, -4.79], "Al277": [1.61, 3.43, -3.43], "O239": [-0.71, 0.97, -5.15], "O184": [0.12, 3.32, -4.29], "Al231": [-2.67, 0.02, -4.92]}}, "run_times": ["r²SCAN relaxation in our DFT code (285 atoms): 49 s on 16 vCPUs (AMD EPYC).", "r²SCAN single point with a search for lower states in our DFT code, 4 runs (285 atoms): 80 to 243 s each on 16 vCPUs (AMD EPYC, Intel Xeon).", "sketches of the reaction's routes from a model of springs: 5 s on 2 vCPUs (AMD EPYC).", "searches for saddles and their ends with a learned potential, and not DFT (285 atoms): 50 s on one shared H100.", "r²SCAN single point in our DFT code, 4 runs (285 atoms): 44 to 103 s each on 16 vCPUs (Intel Xeon).", "r²SCAN relaxation of a reaction's end in our DFT code, 8 runs (285 atoms): 54 to 244 s each on 16 vCPUs (AMD EPYC, Intel Xeon).", "r²SCAN elastic band in our DFT code (285 atoms): 606 s on 16 vCPUs (Intel Xeon).", "HSE06 relaxation in our DFT code (285 atoms): 221 s on 16 vCPUs (AMD EPYC).", "HSE06 single point with a search for lower states in our DFT code (285 atoms): 33 s on one H200.", "HSE06 relaxation of a reaction's end in our DFT code, 2 runs (285 atoms): 218 to 259 s each on 16 vCPUs (AMD EPYC, Intel Xeon).", "HSE06 elastic band in our DFT code (285 atoms): 3,873 s on 32 vCPUs (Intel Xeon).", "HSE06 single point with a search for lower states in our DFT code, 3 runs (285 atoms): 579 to 1,453 s each on 32 vCPUs (AMD EPYC, Intel Xeon).", "HISS single point with a search for lower states in our DFT code, 3 runs (285 atoms): 448 to 537 s each on 32 vCPUs (AMD EPYC).", "HISS single point with a search for lower states in our DFT code (285 atoms): 75 s on one H200.", "r²SCAN displacements of hydrogen in our DFT code, 3 runs (285 atoms): 159 to 377 s each on 16 vCPUs (Intel Xeon)."]}